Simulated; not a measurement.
{"material": "amorphous Tb₂O₃ on 4H-SiC", "family": "amorphous insulators on GaN and silicon carbide", "design": {"channel": "4H-SiC", "host": "Tb", "guest": null, "share": 0.1, "nitrogen": 0}, "what": "one cell of amorphous Tb₂O₃", "formula": "Tb38O57", "method": "Quenched from the melt with the learned potential PET-MAD, which also gave the vibrations, and relaxed with its cell in r²SCAN (our DFT code). The gap with vibrations is from one snapshot, so its difference from the gap at rest is noisy. A gap is at Γ. It passes over one filled level for every 20 anions, and up to as many empty ones that are spread over fewer than ten atoms. The optical permittivity is from r²SCAN in VASP.", "check_against_measurements": {"summary": "Barriers for holes were compared with 18 photoemission values from three groups, mostly of simple oxides on GaN. A change of insulator within one group's values was 0.63 eV off, against 1.03 eV for predicting no change, but among the metal oxides alone it was hardly better than predicting no change. Barriers for electrons failed the same check (1.6 eV off, no better than no change), and oxynitrides, the interface's own dipole and the other properties are unchecked.", "properties": {"barrier for holes": {"bar": "missed, with an error in a change of 0.63 eV, where 0.5 was allowed and predicting no change gives 1.03", "least_change_taken_as_resolved": "0.65 eV"}}, "failed": {"barrier for electrons": "an error in a change of 1.63 eV, against a bar of 0.50 and 1.60 for predicting no change"}}, "known_limit": "Against 12 measured cases on GaN and SiC, ten of this method's conduction edges were within about 0.8 eV, as often high as low. MgO's was about 3 eV too low, and that of an oxide of Al and Ti 1.5 eV too high. So a change in the barrier for electrons between insulators was no better than predicting none. Where our DFT code holds a lanthanide's 4f shell in the core, it uses pslibrary's PAW files with an added f projector. That projector was set by agreement with VASP, so a repeat in VASP isn't wholly independent.", "caveats": ["The learned potential treated Tb as Y. DFT has Tb with its 4f shell in the core, so the edges leave out any 4f levels.", "By our own rule, a cell is partly crystallised if its cations' strongest Bragg peak is over half a perfect crystal's. Glassy ones have 0.15 to 0.4 of it, and some lie between.", "The hybrid's gaps of these glasses can miss those of real films by about 2 eV either way. Silica's is 9.9 eV against a measured 8.9 (Afanas'ev and Stesmans, 2000), and MgO's barriers on GaN are 2.3 eV for holes and 0.1 for electrons, against a measured 1.2 and 2.8 (Supardan and colleagues, 2019)."], "quench_ps": 13.8, "partly_crystallised": false, "density_g_cm3": 7.814, "optical_permittivity_zz": 3.879, "gap_ev": {"r2scan": 3.783, "hse06": 4.757, "dielectric_dependent_pbe0": 5.555, "dielectric_dependent_pbe0_with_vibrations": 5.3}, "cations": {"Tb": {"anions_around": 6.0, "median_bond_angstrom": 2.291}}, "largest_force_left_ev_angstrom": 0.024, "structure_from_learned_potential": {"lattice_angstrom": [[11.367, 0.0, 0.0], [0.0, 11.367, 0.0], [0.0, 0.0, 11.367]], "sites_fractional": [["O", 0.5545, 0.2468, 0.1809], ["Tb", 0.9227, 0.8273, 0.7358], ["O", 0.909, 0.2051, 0.7335], ["O", 0.7223, 0.9715, 0.6837], ["Tb", 0.4191, 0.8641, 0.9569], ["O", 0.3472, 0.5366, 0.3223], ["O", 0.7133, 0.7547, 0.3324], ["O", 0.4441, 0.7762, 0.3122], ["O", 0.7672, 0.9996, 0.3942], ["O", 0.1371, 0.5078, 0.0837], ["O", 0.0768, 0.4317, 0.33], ["O", 0.2687, 0.2571, 0.0468], ["O", 0.2813, 0.5632, 0.8244], ["Tb", 0.7533, 0.3181, 0.786], ["Tb", 0.5882, 0.5772, 0.0157], ["Tb", 0.1892, 0.7171, 0.8449], ["O", 0.2361, 0.9569, 0.5058], ["Tb", 0.3856, 0.1462, 0.1769], ["O", 0.5978, 0.5305, 0.3723], ["O", 0.2466, 0.2489, 0.5493], ["Tb", 0.9149, 0.2976, 0.3644], ["Tb", 0.2377, 0.4237, 0.4494], ["Tb", 0.6151, 0.8601, 0.2117], ["Tb", 0.1262, 0.3239, 0.1728], ["O", 0.1485, 0.1173, 0.8012], ["Tb", 0.1798, 0.9151, 0.1604], ["O", 0.7622, 0.2392, 0.4904], ["O", 0.7917, 0.1938, 0.2483], ["O", 0.4207, 0.5061, 0.0791], ["O", 0.5411, 0.6098, 0.8422], ["Tb", 0.903, 0.8022, 0.0188], ["Tb", 0.0587, 0.6058, 0.2456], ["O", 0.7575, 0.4675, 0.9153], ["Tb", 0.0794, 0.832, 0.4607], ["O", 0.9212, 0.371, 0.124], ["O", 0.5449, 0.9831, 0.8779], ["Tb", 0.4388, 0.4948, 0.7275], ["Tb", 0.7651, 0.5819, 0.2806], ["O", 0.3816, 0.0807, 0.715], ["O", 0.2775, 0.2741, 0.2958], ["O", 0.762, 0.9261, 0.0979], ["O", 0.9004, 0.6428, 0.135], ["Tb", 0.8554, 0.0942, 0.5774], ["Tb", 0.7143, 0.6147, 0.7562], ["O", 0.5137, 0.0707, 0.5171], ["O", 0.5374, 0.8248, 0.5379], ["Tb", 0.7388, 0.2984, 0.1], ["Tb", 0.7294, 0.9847, 0.9012], ["Tb", 0.4114, 0.939, 0.4084], ["O", 0.0923, 0.452, 0.5878], ["O", 0.1097, 0.8046, 0.6831], ["Tb", 0.8985, 0.026, 0.2364], ["O", 0.2846, 0.0233, 0.2814], ["Tb", 0.0911, 0.2878, 0.6772], ["Tb", 0.4764, 0.6424, 0.4655], ["O", 0.0538, 0.3487, 0.8836], ["Tb", 0.9587, 0.4933, 0.9778], ["O", 0.8262, 0.7034, 0.6234], ["Tb", 0.6653, 0.4143, 0.5217], ["Tb", 0.9374, 0.5525, 0.5512], ["O", 0.9779, 0.6762, 0.4074], ["O", 0.0106, 0.1945, 0.5071], ["Tb", 0.9814, 0.1475, 0.9032], ["O", 0.3573, 0.5233, 0.562], ["Tb", 0.5268, 0.9541, 0.6829], ["Tb", 0.4901, 0.4129, 0.2615], ["Tb", 0.2741, 0.4347, 0.9593], ["Tb", 0.3199, 0.1549, 0.8841], ["Tb", 0.4344, 0.2282, 0.5984], ["O", 0.1814, 0.7495, 0.2676], ["O", 0.809, 0.4587, 0.6688], ["O", 0.3368, 0.848, 0.7856], ["O", 0.0512, 0.9597, 0.3308], ["Tb", 0.164, 0.1246, 0.3984], ["O", 0.5225, 0.7478, 0.082], ["O", 0.5237, 0.0167, 0.2666], ["Tb", 0.3471, 0.6696, 0.1832], ["O", 0.9326, 0.9158, 0.5601], ["O", 0.2568, 0.7741, 0.0291], ["O", 0.7671, 0.7793, 0.8742], ["O", 0.5823, 0.3297, 0.691], ["Tb", 0.2199, 0.9677, 0.692], ["O", 0.9227, 0.9694, 0.8636], ["O", 0.9999, 0.6851, 0.8889], ["O", 0.353, 0.3267, 0.8078], ["O", 0.6647, 0.4706, 0.1578], ["Tb", 0.7421, 0.8396, 0.5015], ["O", 0.7786, 0.1829, 0.9417], ["O", 0.5207, 0.3059, 0.4318], ["Tb", 0.633, 0.1506, 0.3638], ["O", 0.3323, 0.0179, 0.0342], ["O", 0.8319, 0.4663, 0.4148], ["O", 0.5901, 0.573, 0.6126], ["O", 0.0354, 0.1792, 0.2549], ["O", 0.011, 0.9525, 0.087]]}, "structure_after_r2scan": {"lattice_angstrom": [[11.214, -0.012, -0.027], [-0.012, 11.464, -0.252], [-0.027, -0.252, 11.496]], "sites_fractional": [["O", 0.5594, 0.2397, 0.1815], ["Tb", 0.9162, 0.8408, 0.7401], ["O", 0.9124, 0.223, 0.7365], ["O", 0.7256, 0.9749, 0.6902], ["Tb", 0.4255, 0.8532, 0.9539], ["O", 0.3449, 0.5365, 0.3196], ["O", 0.7203, 0.7598, 0.3277], ["O", 0.4473, 0.7759, 0.3107], ["O", 0.7739, 0.0073, 0.3991], ["O", 0.1317, 0.4984, 0.0841], ["O", 0.0711, 0.4288, 0.3188], ["O", 0.2691, 0.2494, 0.0404], ["O", 0.2746, 0.5608, 0.8256], ["Tb", 0.7481, 0.3284, 0.7824], ["Tb", 0.5912, 0.5664, 0.0161], ["Tb", 0.1838, 0.7168, 0.8453], ["O", 0.2366, 0.9524, 0.5071], ["Tb", 0.3871, 0.1399, 0.1766], ["O", 0.5972, 0.5344, 0.3732], ["O", 0.2534, 0.2535, 0.5417], ["Tb", 0.9261, 0.2984, 0.3949], ["Tb", 0.2384, 0.4196, 0.4405], ["Tb", 0.6153, 0.8597, 0.2126], ["Tb", 0.1242, 0.3128, 0.1679], ["O", 0.1525, 0.1207, 0.8057], ["Tb", 0.1832, 0.9055, 0.1609], ["O", 0.7636, 0.2458, 0.5068], ["O", 0.8002, 0.208, 0.2604], ["O", 0.4236, 0.497, 0.079], ["O", 0.5339, 0.6162, 0.8484], ["Tb", 0.8906, 0.7924, 0.025], ["Tb", 0.0617, 0.6024, 0.243], ["O", 0.7557, 0.4781, 0.9126], ["Tb", 0.0775, 0.831, 0.4581], ["O", 0.9429, 0.3135, 0.0584], ["O", 0.5332, 0.9934, 0.8783], ["Tb", 0.4321, 0.5005, 0.7246], ["Tb", 0.7701, 0.5824, 0.2893], ["O", 0.376, 0.0769, 0.7038], ["O", 0.2822, 0.2729, 0.2905], ["O", 0.7561, 0.9349, 0.0985], ["O", 0.8988, 0.6278, 0.1317], ["Tb", 0.8532, 0.0975, 0.5871], ["Tb", 0.7093, 0.6253, 0.7589], ["O", 0.525, 0.073, 0.5208], ["O", 0.5388, 0.8272, 0.5351], ["Tb", 0.742, 0.2882, 0.1027], ["Tb", 0.7268, 0.9958, 0.9087], ["Tb", 0.4148, 0.9397, 0.4106], ["O", 0.0765, 0.4333, 0.5639], ["O", 0.1026, 0.7961, 0.6816], ["Tb", 0.9012, 0.0291, 0.2422], ["O", 0.2885, 0.0199, 0.2829], ["Tb", 0.1042, 0.2897, 0.6783], ["Tb", 0.4687, 0.6451, 0.4654], ["O", 0.0783, 0.372, 0.8625], ["Tb", 0.9627, 0.4926, 0.9689], ["O", 0.8177, 0.7134, 0.6244], ["Tb", 0.6622, 0.4228, 0.5235], ["Tb", 0.9374, 0.5626, 0.5582], ["O", 0.9684, 0.6732, 0.4033], ["O", 0.0165, 0.1805, 0.5193], ["Tb", 0.9801, 0.1735, 0.9041], ["O", 0.3437, 0.5332, 0.5611], ["Tb", 0.5283, 0.9573, 0.682], ["Tb", 0.4914, 0.4103, 0.2586], ["Tb", 0.2657, 0.4238, 0.9487], ["Tb", 0.3344, 0.1418, 0.8842], ["Tb", 0.4363, 0.2288, 0.6026], ["O", 0.1841, 0.7469, 0.2684], ["O", 0.807, 0.4721, 0.6719], ["O", 0.3275, 0.8504, 0.7899], ["O", 0.0528, 0.9584, 0.3341], ["Tb", 0.1684, 0.1197, 0.4013], ["O", 0.5281, 0.7396, 0.0836], ["O", 0.526, 0.0178, 0.2718], ["Tb", 0.3517, 0.6646, 0.1796], ["O", 0.9343, 0.9188, 0.5638], ["O", 0.2616, 0.7663, 0.0289], ["O", 0.7622, 0.7914, 0.8727], ["O", 0.5771, 0.3453, 0.6899], ["Tb", 0.2104, 0.9649, 0.6934], ["O", 0.9237, 0.9882, 0.8697], ["O", 0.9924, 0.6826, 0.8901], ["O", 0.3535, 0.3181, 0.7998], ["O", 0.6744, 0.463, 0.1603], ["Tb", 0.745, 0.844, 0.5], ["O", 0.7589, 0.1908, 0.9295], ["O", 0.5184, 0.3098, 0.4327], ["Tb", 0.6367, 0.1559, 0.3676], ["O", 0.3333, 0.0065, 0.0363], ["O", 0.8312, 0.4687, 0.424], ["O", 0.5807, 0.5819, 0.6148], ["O", 0.0373, 0.1789, 0.2682], ["O", 0.006, 0.9265, 0.1]]}, "run_times": ["r²SCAN and HSE06 on the channel's crystal in our DFT code (8 atoms): 8 s on 16 vCPUs (Intel Xeon).", "melt, quench and vibrations of the glass with PET-MAD, 6 runs (95 atoms): 2,027 to 2,539 s each on 4 vCPUs (AMD EPYC).", "r²SCAN relaxation of the glass in our DFT code, 6 runs (95 atoms): 109 to 561 s each on 16 vCPUs (AMD EPYC, Intel Xeon).", "levels of the glass in our DFT code, once with HSE06 and twice with dielectric-dependent PBE0, 6 runs (95 atoms): 208 to 405 s each on 16 vCPUs (AMD EPYC).", "melt and quench of the insulator on the channel with PET-MAD, 10 runs (270 atoms): 824 to 5,492 s each on 16 vCPUs (AMD EPYC, Intel Xeon).", "r²SCAN relaxation of the stack in our DFT code, 10 runs (366 atoms): 248 to 428 s each on 16 vCPUs (AMD EPYC, Intel Xeon)."]}